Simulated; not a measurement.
{"material": "GaN with Zn on 8.33% of the cation sites and Si on 8.33% of the cation sites, as a (0001) film at +2% biaxial strain", "series": ["GaN with 4 X on cation sites and 4 Si on cation sites, in a cell of 48 formula units, as a film at +2% strain: the element X changes", "GaN with 4 Zn on cation sites and 4 X on cation sites, in a cell of 48 formula units, as a film at +2% strain: the element X changes", "GaN with 4 Zn on cation sites and 4 Si on cation sites, in a cell of 48 formula units, as a film: the strain changes", "GaN with n Zn on cation sites and n Si on cation sites, in a cell of 48 formula units, as a film at +2% strain: the number n changes"], "method": "Plane-wave PAW DFT in our DFT code, with static nuclei, in a neutral periodic cell of 48 formula units, Ga40Zn4Si4N48. Structures were searched with the learned potential PET-MAD, which also proposed the steps, and relaxed on r²SCAN+rVV10's forces at the k-point (¼, ¼, ¼). Values in r²SCAN, PBEsol and LDA are each relaxed again in that functional, on its own lattice, and HSE06's are single points on the r²SCAN+rVV10 structures. Energies, gaps and charges are taken on four k-points that include Γ, after a search for lower electronic states, which also tries spin in the main method, and in the others if the gap is narrow. A gap is between the last filled and the first empty level there, a defect's included. The smooth cutoff is centred at 570 eV, or 510 eV in HSE06. The film is a bulk cell with no surfaces, whose plane is held at this strain from the same composition's stress-free wurtzite phase (positive is tensile). Its height is free. The cations are in one fixed quasi-random arrangement. Coordinations are Hoppe's effective ones, with their weighted bond lengths. The layered structure is the wurtzite's own cell, relaxed with each column's mean buckling held at zero, so it needn't be a minimum. Two cells' levels are lined up by the mean electrostatic potential at their N atoms. There is no vibrational, surface or interface energy.", "known_errors": ["The checks against measurements give mean differences, for r²SCAN+rVV10 unless another method is named. Our marks were set beforehand. A value's is in brackets, and changes between compositions or stresses have to be within 50% of their size, with 80% going the right way.", "The lattice constant a, against AlScN and GaScN films: 0.8% off on 13 values (mark 1%); the changes are 31% off; 9 of 9 go the right way. This met our marks.", "The ratio c/a, against AlScN, AlBN, GaScN and ZnMgO films: 0.9% off on 20 values (mark 1.5%); the changes are 33% off; 12 of 12 go the right way. This met our marks.", "The HSE06 gap, against AlScN, AlBN, AlYN and ZnMgO films: 12% off on 13 values (mark 10%); the changes are 39% off; 7 of 8 go the right way. This missed our marks.", "The dopant's share past which rock salt is lower than wurtzite, against where it first appears in films: 33% off on 4 values (mark 25%). This missed our marks. It's 49% against 35 to 40% in AlScN, 37% against 58% in ZnMgO, and 19% against 30% in AlCrN.", "Other dopants weren't checked, nor the effects of vacancies or strain.", "VASP's r²SCAN+rVV10 differs by 1% on 7 energies (of 339 meV per formula unit on average).", "In undoped crystals, on 33 energies (of 350 meV per formula unit on average), the differences from the RPA are 3% for r²SCAN+rVV10, 5% for r²SCAN, 9% for PBEsol, 6% for LDA and 4% for HSE06.", "A doped cell's stress-free phases are searched twice, the second time harder. So a lower form may remain.", "Another quasi-random arrangement of the dopants changed 36 energies between phases by 5% on average, and 27 meV per formula unit at most."], "energy_over_the_wurtzite_phase_meV_per_formula_unit": {"layered hexagonal (held flat)": {"r²SCAN+rVV10": 459.7, "r²SCAN": 461.2, "PBEsol": 433.0, "LDA": 451.0, "HSE06": 468.5, "methods_agree_on_the_sign": "yes"}}, "lowest_of_these": {"r²SCAN+rVV10": "wurtzite", "r²SCAN": "wurtzite", "PBEsol": "wurtzite", "LDA": "wurtzite", "HSE06": "wurtzite"}, "changes": {"from": "GaN with Zn on 8.33% of the cation sites and Si on 8.33% of the cation sites, as a (0001) film at 0% biaxial strain", "the layered hexagonal (held flat) phase's energy over the wurtzite phase's, in meV per formula unit": {"r²SCAN+rVV10": -93.7, "r²SCAN": -86.6, "PBEsol": -90.2, "LDA": -96.5, "HSE06": -89.5, "methods_agree_on_the_sign": "yes"}, "the wurtzite phase's gap, in eV": {"r²SCAN+rVV10": -0.09, "r²SCAN": -0.1, "PBEsol": -0.08, "LDA": -0.08, "HSE06": -0.11, "methods_agree_on_the_sign": "yes"}, "the wurtzite phase's last filled and first empty levels, in eV": {"HSE06": [-0.08, -0.19]}}, "phases": {"wurtzite": {"search": "PET-MAD relaxed 17 starts, of which 17 kept this phase, and r²SCAN+rVV10 refined 1.", "r²SCAN+rVV10": {"a_A": 3.225, "c_A": 5.106, "c_over_a": 1.583, "mean_u": 0.3814, "least_and_most_buckling_of_a_column_A": [0.55, 0.69], "volume_per_cation_site_A3": 23.0, "by_element": {"Ga": {"coordination": 3.9, "bond_A": 1.957, "bader_charge_e": 1.66}, "Zn": {"coordination": 4.0, "bond_A": 2.032, "bader_charge_e": 1.12}, "Si": {"coordination": 3.9, "bond_A": 1.797, "bader_charge_e": 3.12}, "N": {"coordination": 3.8, "bond_A": 1.941, "bader_charge_e": -1.74}}, "mean_stress_in_the_plane_GPa": 8.2}, "r²SCAN": {"a_A": 3.233, "c_A": 5.117}, "PBEsol": {"a_A": 3.231, "c_A": 5.116}, "LDA": {"a_A": 3.201, "c_A": 5.071}, "gap_eV": {"r²SCAN+rVV10": 1.9, "r²SCAN": 1.9, "PBEsol": 1.45, "LDA": 1.67, "HSE06": 2.81}}, "layered hexagonal (held flat)": {"r²SCAN+rVV10": {"a_A": 3.225, "c_A": 4.815, "c_over_a": 1.493, "mean_u": 0.5, "least_and_most_buckling_of_a_column_A": [0.0, 0.0], "volume_per_cation_site_A3": 21.69, "by_element": {"Ga": {"coordination": 3.3, "bond_A": 1.893, "bader_charge_e": 1.7}, "Zn": {"coordination": 3.1, "bond_A": 1.929, "bader_charge_e": 1.13}, "Si": {"coordination": 3.6, "bond_A": 1.773, "bader_charge_e": 3.13}, "N": {"coordination": 3.3, "bond_A": 1.88, "bader_charge_e": -1.77}}, "mean_stress_in_the_plane_GPa": -8.2}, "r²SCAN": {"a_A": 3.233, "c_A": 4.853}, "PBEsol": {"a_A": 3.231, "c_A": 4.822}, "LDA": {"a_A": 3.201, "c_A": 4.776}, "gap_eV": {"r²SCAN+rVV10": 1.98, "r²SCAN": 1.94, "PBEsol": 1.49, "LDA": 1.75, "HSE06": 2.82}, "last_filled_and_first_empty_levels'_shifts_from_the_wurtzite_phase_eV": {"HSE06": [0.25, 0.26]}}}, "r²SCAN+rVV10_structure_of_the_wurtzite_phase": {"cell_A": [[9.676, 0.0, 0.0], [0.0, 11.173, 0.0], [0.0, 0.0, 10.211]], "fractional_positions": {"Ga": "0.9987 0.9984 0.9991; 0.1678 0.2497 0.9974; 0.0008 0.1682 0.2501; 0.1660 0.4157 0.2511; 0.0024 0.9991 0.5016; 0.1703 0.2484 0.5024; 0.9993 0.1674 0.7505; 0.1696 0.4177 0.7453; 0.9997 0.4987 0.9968; 0.1714 0.7486 0.9981; 0.9983 0.6637 0.2514; 0.1693 0.9170 0.2527; 0.0017 0.5018 0.5015; 0.1631 0.7513 0.5024; 0.0009 0.6679 0.7509; 0.1675 0.9162 0.7511; 0.3353 0.9980 0.9973; 0.5009 0.2521 0.9975; 0.3339 0.1666 0.2511; 0.4974 0.4176 0.2506; 0.4958 0.2487 0.5045; 0.3352 0.1639 0.7504; 0.3340 0.5026 0.9965; 0.4981 0.7469 0.9960; 0.5024 0.9215 0.2527; 0.5025 0.7512 0.4992; 0.4993 0.9148 0.7515; 0.8312 0.2524 0.9980; 0.6639 0.1690 0.2512; 0.6643 0.9997 0.5023; 0.8329 0.2479 0.4999; 0.6650 0.1675 0.7514; 0.8321 0.4176 0.7478; 0.6665 0.5003 0.9955; 0.8311 0.7507 0.9980; 0.8291 0.9198 0.2528; 0.6646 0.5010 0.4996; 0.8346 0.7522 0.5009; 0.6665 0.6666 0.7474; 0.8335 0.9172 0.7515", "Zn": "0.3332 0.9993 0.5035; 0.4988 0.4181 0.7480; 0.3346 0.6668 0.7457; 0.6667 0.0006 0.9979", "Si": "0.3355 0.6596 0.2529; 0.3319 0.4989 0.4999; 0.8345 0.4183 0.2525; 0.6679 0.6630 0.2535", "N": "0.9987 0.9991 0.1914; 0.1667 0.2523 0.1897; 0.0011 0.1688 0.4397; 0.1779 0.4243 0.4417; 0.0001 0.0020 0.6917; 0.1664 0.2499 0.6919; 0.9985 0.1678 0.9433; 0.1677 0.4178 0.9396; 0.9871 0.4927 0.1954; 0.1832 0.7383 0.1978; 0.9983 0.6652 0.4387; 0.1613 0.9117 0.4381; 0.9999 0.4998 0.6897; 0.1603 0.7524 0.6887; 0.0007 0.6656 0.9466; 0.1657 0.9149 0.9449; 0.3346 0.9985 0.1899; 0.4995 0.2545 0.1913; 0.3328 0.1726 0.4377; 0.4866 0.4258 0.4420; 0.3329 0.9982 0.6993; 0.4993 0.2454 0.6905; 0.3339 0.1669 0.9430; 0.4993 0.4201 0.9498; 0.3310 0.5104 0.1946; 0.5016 0.7266 0.2014; 0.3336 0.6517 0.4294; 0.5046 0.9116 0.4379; 0.3268 0.4984 0.6672; 0.5074 0.7509 0.6843; 0.3334 0.6651 0.9436; 0.4959 0.9099 0.9429; 0.6671 0.0033 0.1964; 0.8313 0.2681 0.1952; 0.6650 0.1697 0.4411; 0.8338 0.4172 0.4260; 0.6675 0.0004 0.6923; 0.8338 0.2519 0.6887; 0.6673 0.1744 0.9406; 0.8334 0.4191 0.9395; 0.6815 0.5059 0.2014; 0.8171 0.7424 0.1955; 0.6688 0.6649 0.4254; 0.8335 0.9174 0.4423; 0.6735 0.5033 0.6844; 0.8339 0.7497 0.6898; 0.6666 0.6655 0.9407; 0.8392 0.9122 0.9404"}}, "run_times": ["one phase's search with PET-MAD, and its r²SCAN+rVV10 relaxations in our DFT code, 2 runs (96 atoms): 94 to 130 s each on 8 vCPUs (AMD EPYC).", "one phase's r²SCAN+rVV10 relaxations in our DFT code as a clamped film, with starts and steps from PET-MAD (96 atoms): 113 s on 8 vCPUs (AMD EPYC).", "one route's r²SCAN+rVV10 relaxations and elastic bands in our DFT code, with starts and steps from PET-MAD (96 atoms): 953 s on 8 vCPUs (AMD EPYC 9755).", "r²SCAN+rVV10 single points in our DFT code, with a search for lower electronic states and Bader charges (96 atoms): 488 s on 8 vCPUs (AMD EPYC 9755).", "the phases, bands and saddle relaxed again in r²SCAN, in our DFT code, with steps from PET-MAD (96 atoms): 658 s on 8 vCPUs (AMD EPYC 9755).", "r²SCAN single points in our DFT code, with a search for lower electronic states (96 atoms): 122 s on 8 vCPUs (AMD EPYC 9755).", "the phases, bands and saddle relaxed again in PBEsol, in our DFT code, with steps from PET-MAD (96 atoms): 562 s on 8 vCPUs (AMD EPYC 9755).", "PBEsol single points in our DFT code, with a search for lower electronic states (96 atoms): 87 s on 8 vCPUs (AMD EPYC 9755).", "the phases, bands and saddle relaxed again in LDA, in our DFT code, with steps from PET-MAD (96 atoms): 627 s on 8 vCPUs (AMD EPYC 9755).", "LDA single points in our DFT code, with a search for lower electronic states (96 atoms): 61 s on 8 vCPUs (AMD EPYC 9755).", "HSE06 single points in our DFT code, with a search for lower electronic states (96 atoms): 29 s on one H100."]}